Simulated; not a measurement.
{"material": "amorphous SiO₂/largely crystalline HfO₂ with an oxide layer of 50% B and 50% Ce", "family": "dipole layers between amorphous silica and largely crystalline hafnia", "design": {"dopant": "B", "codopant": "Ce", "share": 50}, "added_cations_1e14_per_cm2": {"B": 3.63, "Ce": 3.63}, "method": "Learned potentials made this structure. NEP89 quenched the two films, and PET-MAD relaxed them, and then, with every mass set to 25 u, melted the middle of the stack at 5000 K, held it at 3200 K for 4.5 ps, cooled it to 1400 K in 9 ps and then to 100 K, and relaxed it. r²SCAN at 500 eV (PAW, Γ point, dipole correction) then relaxed it for up to 12 steps, towards 0.12 eV/Å. Atoms tagged 0 stayed where the potentials put them, and those tagged 2 moved as one body. The undoped stacks' and crystalline oxides' values were calculated beforehand in the DFT code, with the same PAW files. A threshold shift is the vacuum step of a blank, which is the same stack with a layer of HfO₂, less this stack's.", "check_against_measurements": "This method missed its check: for six elements, differences between mean shifts were 0.32 V off, where 0.25 was allowed and predicting no change gives 0.44. That supports a large change's direction, and not its size. The other quantities are unchecked. No measured shift was compared for B. No measured shift was compared for Ce.", "limits": "There is no silicon channel, gate metal or fixed charge, and the layer was put at the interface by hand. The potentials have no explicit long-range electrostatics. PET-MAD's energies favour large dipoles more than r²SCAN's do, so it probably exaggerates differences between layers. The slab's free faces can set its gap. The melt's height is fixed by an assumed volume for each oxide, which the added thickness mostly repeats.", "note": "This is one small glass. Its step scatters from glass to glass by 0.6 to 1.2 V, depending on the layer, so only the mean of many is a prediction. A state's shares are as the DFT code divides it among the atoms, and another division would give other shares.", "zero_of_the_shifts": "The blank only adds HfO₂ to HfO₂, which should shift nothing, yet its vacuum step lies 0.26 ± 0.05 V from that of the stack with no layer, for an unknown cause. So the zero of these shifts is unsure by about that much, and those from the blank were mostly more negative than the measured ones.", "threshold_shift_of_all_cells_V": {"mean": -0.518, "standard_error": 0.064, "cells": 124, "mean_from_the_stack_with_no_layer": -0.257}, "r2SCAN": {"vacuum_step_hafnia_less_silica_eV": 0.536, "slab_gap_eV": 1.273, "highest_filled_state_shares": {"O": 0.95, "Si": 0.0, "Hf": 0.05, "B": 0.0, "Ce": 0.0}, "lowest_empty_state_shares": {"O": 0.03, "Si": 0.0, "Hf": 0.0, "B": 0.0, "Ce": 0.96}, "threshold_shift_V": -1.951, "largest_force_left_eV_per_angstrom": 0.675, "dopants": {"B": {"effective_coordination_number": 2.99, "oxygen_bond_angstrom": 1.37, "share_of_its_oxygens_on_Si": 0.25, "share_of_its_oxygens_on_Hf": 0.58}, "Ce": {"effective_coordination_number": 4.09, "oxygen_bond_angstrom": 2.197, "share_of_its_oxygens_on_Si": 0.22, "share_of_its_oxygens_on_Hf": 0.61}}, "Si_O_Si_bridges": 42, "oxygens_on_one_Si": 11, "O_O_bonds": 0}, "structure_from_the_learned_potentials": {"cell_angstrom": [10.5, 10.5, 29.0], "elements": "O O O O O Si Si O Si Si Si O Si Si O O O Si O Si Si O O Si Si Si O O O O O Si O O O O O O O O Si O O O Si O O O O O O O O Si O O O Si Si O Si Si Si O Si O Si O O O O O Hf O O O Hf O Hf O O O O O O O Hf O O O Hf Hf O O O O Hf O O O O O O Hf Hf O Hf O Hf O O Hf O O Hf Hf O O Hf O Hf O Hf O Hf O Hf O O Hf O Hf O O Hf O O O O O O O Hf Hf B O B O Ce O O O O Ce Ce O Ce O O O O O B B O O", "tags": "1010110000001111001011010011000100110011101000010101110010110100101101102112222212121122122122212121111111122221112221122112111222121212212112111111111111111111111111", "positions_angstrom": [[0.41, 8.954, 11.51], [6.463, 9.793, 5.23], [3.69, 5.245, 15.256], [7.145, 3.904, 5.611], [6.425, 7.566, 12.01], [9.195, 0.861, 8.923], [5.062, 9.721, 6.068], [4.737, 3.018, 6.154], [2.286, 0.317, 6.148], [1.471, 7.931, 7.417], [6.609, 5.971, 8.503], [3.157, 4.156, 7.884], [5.69, 6.269, 11.461], [7.963, 5.772, 16.52], [1.436, 8.144, 9.094], [4.404, 2.86, 13.399], [5.326, 6.929, 8.129], [5.747, 4.28, 6.346], [4.322, 6.556, 10.699], [3.699, 2.698, 7.344], [1.725, 8.439, 10.695], [6.973, 3.035, 12.709], [3.79, 0.089, 5.512], [5.488, 3.539, 12.418], [8.681, 3.822, 6.179], [6.807, 9.943, 8.497], [9.561, 9.97, 9.649], [3.374, 10.484, 13.47], [4.597, 8.189, 5.958], [6.177, 4.528, 7.897], [0.676, 4.201, 8.523], [4.066, 2.318, 10.105], [8.748, 3.639, 7.799], [8.982, 10.395, 5.291], [4.69, 4.506, 18.583], [6.862, 5.898, 10.178], [1.889, 9.407, 6.859], [8.011, 6.479, 7.783], [9.706, 2.194, 9.706], [7.559, 0.857, 8.838], [2.148, 4.105, 9.139], [4.516, 2.015, 8.563], [6.985, 2.448, 18.924], [9.978, 0.842, 7.507], [9.97, 1.032, 5.891], [5.452, 10.163, 7.607], [8.366, 7.775, 5.468], [5.014, 3.424, 10.827], [2.732, 6.909, 7.164], [2.137, 7.086, 11.489], [0.962, 0.732, 5.284], [6.682, 5.393, 19.66], [4.105, 1.083, 11.072], [9.42, 8.966, 10.901], [9.45, 2.54, 5.532], [2.49, 1.681, 7.021], [9.057, 7.424, 10.468], [7.912, 9.303, 5.809], [6.658, 9.077, 11.484], [6.518, 9.115, 9.85], [9.066, 6.73, 6.523], [8.567, 5.956, 10.928], [4.341, 6.862, 6.819], [4.889, 5.607, 5.914], [3.905, 10.284, 11.977], [9.337, 5.275, 5.841], [9.737, 3.679, 9.053], [5.49, 9.886, 12.203], [0.046, 7.358, 6.853], [2.49, 2.77, 9.981], [9.246, 4.788, 10.09], [7.828, 9.237, 7.443], [9.67, 9.401, 22.23], [4.159, 10.034, 15.949], [0.617, 5.49, 13.98], [0.283, 0.651, 21.95], [7.001, 7.65, 23.321], [5.85, 2.401, 23.76], [4.41, 2.399, 22.241], [3.042, 9.392, 23.703], [9.448, 9.512, 20.041], [0.598, 5.901, 23.766], [2.597, 1.724, 15.352], [5.85, 5.904, 23.76], [8.979, 1.706, 14.102], [1.553, 1.957, 19.784], [7.002, 4.151, 23.326], [3.041, 5.896, 23.714], [1.662, 9.448, 19.804], [0.283, 4.149, 21.954], [9.667, 2.401, 22.233], [2.975, 7.798, 19.637], [3.005, 0.649, 21.755], [5.53, 4.149, 21.944], [3.042, 2.391, 23.719], [4.536, 6.32, 20.032], [9.669, 5.901, 22.229], [4.141, 2.321, 20.08], [0.598, 2.398, 23.77], [1.762, 0.232, 17.453], [9.288, 2.451, 20.147], [4.093, 8.569, 17.814], [1.984, 5.824, 19.721], [8.301, 4.115, 19.553], [0.824, 2.124, 17.747], [5.462, 2.201, 16.21], [0.35, 5.976, 18.468], [5.532, 7.647, 21.935], [4.413, 5.897, 22.24], [3.008, 7.637, 21.754], [8.289, 2.405, 23.698], [0.28, 9.339, 18.252], [7.514, 4.592, 15.48], [9.478, 5.782, 20.105], [1.75, 7.646, 23.339], [1.748, 4.146, 23.346], [8.258, 4.151, 21.741], [9.571, 7.657, 18.205], [4.383, 1.404, 14.791], [8.258, 0.655, 21.741], [6.999, 0.652, 23.324], [2.884, 2.913, 17.78], [2.977, 0.511, 19.672], [8.289, 9.402, 23.691], [2.523, 3.8, 19.596], [1.641, 7.658, 18.104], [8.317, 0.699, 19.544], [3.006, 4.139, 21.762], [0.599, 9.399, 23.767], [4.415, 9.397, 22.232], [8.192, 9.481, 11.842], [1.75, 0.647, 23.342], [9.754, 0.738, 18.092], [0.286, 7.652, 21.945], [1.861, 10.105, 15.353], [5.85, 9.401, 23.753], [8.29, 5.905, 23.693], [0.637, 3.964, 18.685], [8.26, 7.649, 21.738], [9.06, 6.632, 15.665], [7.062, 9.678, 18.993], [5.528, 0.651, 21.939], [0.416, 7.038, 15.254], [5.095, 2.494, 18.095], [5.341, 5.394, 19.399], [2.995, 9.389, 10.977], [2.98, 6.283, 10.81], [8.429, 5.598, 12.435], [7.717, 7.754, 19.282], [8.811, 4.989, 17.749], [0.436, 2.748, 13.44], [2.34, 8.044, 14.992], [1.264, 5.782, 16.517], [1.744, 3.912, 14.888], [3.712, 6.891, 16.208], [4.168, 9.375, 20.231], [8.671, 3.792, 13.872], [5.493, 5.183, 12.589], [4.453, 0.456, 18.149], [0.52, 0.427, 14.182], [0.26, 3.074, 16.112], [2.412, 5.298, 10.128], [10.333, 1.57, 13.906], [4.277, 9.854, 17.31], [6.858, 6.739, 17.219], [0.309, 9.014, 16.141]]}, "structure_after_r2SCAN": {"cell_angstrom": [10.5, 10.5, 29.0], "elements": "O O O O O Si Si O Si Si Si O Si Si O O O Si O Si Si O O Si Si Si O O O O O Si O O O O O O O O Si O O O Si O O O O O O O O Si O O O Si Si O Si Si Si O Si O Si O O O O O Hf O O O Hf O Hf O O O O O O O Hf O O O Hf Hf O O O O Hf O O O O O O Hf Hf O Hf O Hf O O Hf O O Hf Hf O O Hf O Hf O Hf O Hf O Hf O O Hf O Hf O O Hf O O O O O O O Hf Hf B O B O Ce O O O O Ce Ce O Ce O O O O O B B O O", "tags": "1010110000001111001011010011000100110011101000010101110010110100101101102112222212121122122122212121111111122221112221122112111222121212212112111111111111111111111111", "positions_angstrom": [[0.392, 8.944, 11.51], [6.463, 9.793, 5.23], [3.478, 5.498, 14.956], [7.145, 3.904, 5.611], [6.443, 7.558, 11.992], [9.195, 0.849, 8.932], [5.062, 9.721, 6.068], [4.737, 3.018, 6.154], [2.286, 0.317, 6.148], [1.471, 7.931, 7.417], [6.609, 5.971, 8.503], [3.157, 4.156, 7.884], [5.721, 6.264, 11.43], [8.029, 6.057, 16.372], [1.403, 8.186, 9.068], [3.771, 3.225, 13.195], [5.326, 6.929, 8.129], [5.747, 4.28, 6.346], [4.397, 6.473, 10.577], [3.699, 2.698, 7.344], [1.718, 8.557, 10.644], [6.355, 2.807, 13.026], [3.79, 0.089, 5.512], [5.128, 3.653, 12.433], [8.681, 3.822, 6.179], [6.807, 9.943, 8.497], [9.533, 9.944, 9.655], [3.281, 10.818, 13.279], [4.597, 8.189, 5.958], [6.177, 4.528, 7.897], [0.676, 4.201, 8.523], [4.081, 2.405, 10.08], [8.748, 3.639, 7.799], [8.982, 10.395, 5.291], [4.9, 4.719, 18.37], [6.879, 5.89, 10.156], [1.889, 9.407, 6.859], [8.011, 6.479, 7.783], [9.708, 2.185, 9.704], [7.56, 0.858, 8.827], [2.147, 4.172, 9.146], [4.516, 2.015, 8.563], [7.266, 2.704, 18.561], [9.978, 0.842, 7.507], [9.97, 1.032, 5.891], [5.452, 10.163, 7.607], [8.366, 7.775, 5.468], [4.945, 3.582, 10.782], [2.732, 6.909, 7.164], [2.349, 7.29, 11.392], [0.962, 0.732, 5.284], [6.915, 5.62, 19.356], [4.3, 1.178, 11.021], [9.387, 8.952, 10.93], [9.45, 2.54, 5.532], [2.49, 1.681, 7.021], [9.037, 7.386, 10.586], [7.912, 9.303, 5.809], [6.608, 9.071, 11.472], [6.517, 9.098, 9.83], [9.066, 6.73, 6.523], [8.548, 5.892, 10.97], [4.341, 6.862, 6.819], [4.889, 5.607, 5.914], [3.866, 10.416, 11.862], [9.337, 5.275, 5.841], [9.742, 3.675, 9.057], [5.342, 9.783, 12.112], [0.046, 7.358, 6.853], [2.5, 2.849, 10.006], [9.271, 4.81, 10.064], [7.828, 9.237, 7.443], [9.934, 9.667, 21.903], [4.155, 10.364, 15.598], [0.659, 6.004, 13.458], [0.547, 0.917, 21.624], [7.266, 7.917, 22.994], [6.114, 2.667, 23.433], [4.675, 2.665, 21.914], [3.306, 9.658, 23.376], [9.693, 9.794, 19.697], [0.862, 6.167, 23.439], [2.421, 2.051, 15.277], [6.115, 6.17, 23.433], [8.816, 1.708, 14.163], [1.793, 2.183, 19.323], [7.266, 4.418, 22.999], [3.305, 6.162, 23.387], [1.904, 9.663, 19.447], [0.548, 4.415, 21.627], [9.931, 2.667, 21.906], [3.233, 8.05, 19.298], [3.269, 0.915, 21.428], [5.794, 4.415, 21.618], [3.306, 2.658, 23.392], [4.815, 6.641, 19.674], [9.933, 6.167, 21.902], [4.392, 2.535, 19.753], [0.862, 2.664, 23.443], [1.921, 0.354, 17.067], [9.566, 2.743, 19.829], [4.26, 8.82, 17.404], [2.247, 6.082, 19.349], [8.53, 4.382, 19.267], [1.234, 2.395, 17.198], [5.517, 2.531, 15.853], [0.552, 6.218, 18.137], [5.796, 7.913, 21.608], [4.677, 6.163, 21.913], [3.272, 7.903, 21.428], [8.553, 2.671, 23.371], [0.449, 9.619, 17.954], [7.246, 4.822, 15.625], [9.764, 6.007, 19.781], [2.014, 7.912, 23.013], [2.013, 4.412, 23.019], [8.522, 4.417, 21.414], [9.794, 7.908, 17.888], [4.234, 1.774, 14.638], [8.522, 0.921, 21.414], [7.263, 0.918, 22.997], [3.214, 3.152, 17.46], [3.211, 0.751, 19.38], [8.553, 9.668, 23.364], [2.766, 4.05, 19.26], [1.897, 7.873, 17.691], [8.618, 1.032, 19.194], [3.27, 4.405, 21.435], [0.863, 9.665, 23.44], [4.679, 9.663, 21.905], [8.141, 9.505, 11.834], [2.015, 0.913, 23.015], [10.04, 1.035, 17.744], [0.55, 7.918, 21.619], [1.797, 10.369, 15.014], [6.114, 9.667, 23.427], [8.554, 6.171, 23.366], [0.975, 4.227, 18.199], [8.524, 7.915, 21.412], [8.93, 6.742, 15.217], [7.317, 10.031, 18.7], [5.792, 0.917, 21.612], [0.237, 7.407, 14.832], [5.336, 2.733, 17.813], [5.58, 5.652, 19.104], [2.852, 9.674, 10.833], [3.046, 6.381, 10.702], [8.218, 5.38, 12.398], [7.914, 8.1, 19.03], [9.032, 5.284, 17.452], [-0.081, 3.043, 13.142], [2.234, 8.371, 14.552], [1.119, 6.172, 16.045], [1.522, 4.299, 14.315], [3.423, 7.18, 15.894], [4.427, 9.614, 19.89], [8.177, 3.704, 14.068], [5.449, 5.253, 12.606], [4.626, 0.701, 17.786], [0.494, 0.75, 13.799], [0.262, 3.434, 15.744], [2.343, 5.448, 10.056], [10.125, 1.79, 13.69], [4.376, 10.118, 16.943], [7.109, 7.148, 17.123], [0.244, 9.295, 15.788]]}, "run_times": ["melt and quench of 2 cells with the learned potential PET-MAD, 64 runs (166 atoms): 3,548 to 6,232 s each on 4 vCPUs (AMD EPYC, Intel Xeon).", "r²SCAN relaxation, 127 runs (166 atoms): 503 to 9,206 s each on 16 vCPUs (AMD EPYC, Intel Xeon).", "HSE06 single point, 4 runs (166 atoms): 653 to 1,732 s each on 16 vCPUs (AMD EPYC, Intel Xeon)."]}